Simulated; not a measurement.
{"formula": "ZrWCr", "space_group": "Imma", "property": "orbital make-up of the electronic states", "method": {"name": "r²SCAN, with Löwdin's projections of the states", "program": "our DFT code", "known_error": "In our tests on 61 crystals, our DFT code and VASP agreed within 0.05 eV on a centre and 1 point on a share nine times in ten, but another choice of orbitals often changes a share by 10 to 60% of itself, and typically moves a centre by 0.1 eV, or by 0.3 for an early metal's d and 0.7 for a metal's p."}, "notes": ["Our DFT code projects the states on free atoms' orbitals, made orthogonal by Löwdin's method, and our own script averages over energy, so counts and shares are approximate.", "A shell's centre is the mean energy of the middle 80% of its filled states, over all its element's atoms, and its marks are the means around their 10% and 90% points. Its count includes its share of the bonds, so a formally empty shell has one too.", "Energies are from the Fermi level, and states are counted down to −17 eV. A shell may have gaps between its marks, so its centre is a mean and needn't be a level. Weight in a distant band can pull a mark far out, and the centre too.", "Densities of states are of both spins, and are converged to about 5%, except beside narrow peaks and in dips. Those at the Fermi level are averaged over about 0.1 eV, so beside a steep edge they take in its tail.", "The rest of the states lies in shells that aren't named, such as most elements' outer s, or in no orbital, as between the atoms. Most metals' empty p shells aren't projected on, so their neighbours' counts and shares take in part of that weight.", "These states are calculated without spin–orbit coupling, which would split W 5d.", "The remaining notes are on the crystal's structure and ground state.", "r²SCAN puts the magnetic metals Cr, Fe and Co too low in energy beside many of their compounds, so one that has been made can seem unstable, most of all where that element is among its competing phases.", "r²SCAN can give a metal moments that are too large, or that the real one lacks, and can choose the wrong order."], "values": {"filled_shells": {"Zr 4d": {"electrons_per_atom": 3.0, "centre_eV": -1.68, "lower_mark_eV": -3.8, "upper_mark_eV": -0.4}, "W 5d": {"electrons_per_atom": 5.0, "centre_eV": -2.17, "lower_mark_eV": -3.8, "upper_mark_eV": -0.7}, "Cr 3d": {"electrons_per_atom": 5.1, "centre_eV": -1.79, "lower_mark_eV": -3.5, "upper_mark_eV": -0.6}}, "states_at_the_fermi_level_per_eV_per_atom": 0.52, "mean_states_per_eV_per_atom_in_ranges_from_the_fermi_level": {"−1.5 to 0 eV": 1.29, "−0.3 to 0 eV": 0.69, "0 to 0.3 eV": 0.45, "0 to 1.5 eV": 0.93}, "shares_at_the_fermi_level_percent": {"Cr 3d": 37, "Zr 4d": 26, "W 5d": 23, "the rest": 13}, "states_at_the_fermi_level_per_eV_per_atom_of_its_element": {"Zr 4d": 0.41, "W 5d": 0.36, "Cr 3d": 0.58}}, "structure": {"cell": {"a": 5.202, "b": 5.261, "c": 7.511}, "sites": [["Zr", "4e", 0, 0.25, 0.6248], ["W", "4a", 0, 0, 0], ["Cr", "4c", 0.25, 0.25, 0.25]], "relaxed_in": "r²SCAN", "starting_structure": "a calculated one from the Materials Project"}, "ground_state": {"method": "r²SCAN", "program": "our DFT code", "energy_above_hull_meV_per_atom": 93, "magnetic_order": "antiferromagnetic"}, "notes_on_the_results": {"notes": ["Within 1.5 eV of the Fermi level the density of states, per eV and atom and averaged over about 0.1 eV, is highest (1.75) at −0.85 eV. It stays above half of that from −2.33 to −0.28 eV, which reaches beyond those 1.5 eV. Within 1.5 eV of the Fermi level it is lowest (0.43) at +0.20 eV."]}, "run_times": {"this_property": ["Our DFT code, r²SCAN single point with density of states (12 atoms, 245 k-points, 1,521-point k-mesh for the density of states, spin-polarised): 48 s on 16 vCPUs (AMD EPYC)."]}}